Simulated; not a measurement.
{"step": "CH3O* → CH3* + O*", "face": "RuAl(100)", "about": "Part of a network of reactions for the thermal atomic layer deposition of RuAl on itself. The slab was cut from the crystal at rev-vdW-DF2's lattice (a = 2.993 Å), and is 8.8 Å thick, with its lowest 57% of atoms held and Al outermost. In rev-vdW-DF2 it had the lowest surface energy of 8 endings of 5 low-index faces that aren't polar, each in its smallest cell, at chemical potentials midway between those of the film's equilibria with its two neighbouring solids. In rev-vdW-DF2's tests of this slab with Cl, CO and an adatom, a finer k-mesh than the energies' moved an energy of adsorption by up to 0.02 eV (0.9%), a wider cell (where the site was the same) by 0.02 eV (0.9%), and more held layers by 0.02 eV (1.2%), where the percentages are of those energies' mean size.", "method": "Plane-wave PAW DFT in our DFT code. rev-vdW-DF2 made the structures and vibrations, from starts that learned potentials proposed, and r²SCAN+rVV10, optB88-vdW and RPBE are single points on those structures. optB88-vdW is close kin to rev-vdW-DF2, so their agreement shows little, and RPBE has no dispersion, so it binds large fragments too weakly. A star marks what is adsorbed. Each fragment is alone in its cell on a clean face, where a film that grows is crowded and rough. Energies are electronic, with no zero-point energy unless they say so. The slab is Al48Ru36, with its lowest 48 atoms held, in a cell of 1.07 nm² by 25 Å, with a dipole correction. Its k-mesh is 2×2 shifted for structures and 3×3 for energies, which are extrapolated from a Gaussian smearing of 0.2 eV. Each energy had a search for lower electronic states. rev-vdW-DF2's also tested for a magnet, and the other methods have spin only where it found one. Wavenumbers are with the slab held still, so by the reduced mass the stretch of a bond to one of its atoms is too low, by up to about half where that atom is much the lighter. Reactants and products are each at their lowest found, and apart, from runs that aren't among those timed here. Atoms count as bonded within 1.22 times the sum of their covalent radii plus 0.1 Å, and hollows of different stacking aren't told apart.", "search": "The learned potential PET-MAD began 18 scans and 40 guesses with the bonds half made, and refined the lowest, which it also tried at 24 other places. Another learned potential climbed from 32 copies of the lowest tops. DFT tried 3 of the lowest paths, and a lower one may exist. Moves between sites and conformers are taken to be faster than the step. One calculator jumped between all these structures, which is the likely cause of any warning on its trajectory's energy.", "known_errors": ["Against 15 barriers of small molecules on Ru, Rh, Ir and NiAl, derived from measurements (three are those of functionals that match molecular beams, one of them RPBE), the mean absolute error was 0.41 eV (46% of the mean size) in rev-vdW-DF2, 0.50 (55%) in r²SCAN+rVV10, 0.35 (39%) in optB88-vdW and 0.16 (18%) in RPBE. On average rev-vdW-DF2 put the 7 from the gas 0.56 eV (77%) too low, the 5 splittings on the surface 0.29 eV (31%) too low and the 3 recombinations 0.28 eV (22%) too high. In rev-vdW-DF2, 29 differences between them of over 0.2 eV (0.87 on average) were 58% off, and 86% had the right sign. So rev-vdW-DF2 missed our pass mark (0.2 eV and 25%, with differences under 50% off and 85% right in sign). RPBE met it. Trends between faces are barely tested. No measured case had a halogen, a precursor or a large ligand, or was on Mo or a silicide.", "A random 162 steps were searched again on PET-MAD alone, about three times as hard and from another seed. In rev-vdW-DF2 its top was over 0.1 eV lower (about 14% of a typical barrier) in 24, and that much higher in 11. Only 10 of the lower ones were converged saddles that lead to the products, and those were at most 0.5 eV lower.", "As a test of the program alone, VASP made r²SCAN+rVV10 single points on the same structures for 1099 steps of smaller fragments without spin. Its barriers differed from our DFT code's by a mean 0.004 eV (0.6% of their mean size), and by at most 0.03."], "outcome": "The top is a saddle that was converged on DFT's forces, with a negative curvature along its mode. DFT relaxations from its two sides gave the structures before and after it. Those could stop at 0.05 eV/Å, so either may be a shelf and no true minimum.", "top_above_the_reactants_eV": {"rev-vdW-DF2": 1.75, "r²SCAN+rVV10": 1.79, "optB88-vdW": 1.68, "RPBE": 1.76, "range": "0.11 eV, 6% of their mean size (0.11 eV without RPBE)"}, "reaction_energy_eV": {"rev-vdW-DF2": -0.66, "r²SCAN+rVV10": -0.54, "optB88-vdW": -0.78, "RPBE": -0.73, "range": "0.24 eV, 35% of their mean size (0.24 eV without RPBE)", "signs": "agree"}, "rates": {"about": "By transition-state theory, at kT/h over the highest in free energy of the top and the two sides, with no tunnelling, diffusion or count of equivalent paths. Where two fragments meet, a constant is per site, and is to be multiplied by both coverages. The adsorbate's atoms vibrate harmonically on a rigid slab, with imaginary modes and those under 50 cm⁻¹ raised to that, which understates the entropy of what is loosely bound.", "°C": [200, 300, 400], "forward": {"rev-vdW-DF2_zero_point_change_to_the_top_eV": -0.15, "rev-vdW-DF2_prefactor_over_the_top_at_300_°C_per_s": "4.8e+13", "log10_rate_constant_per_s": {"rev-vdW-DF2": [-3.5, -0.3, 1.8], "r²SCAN+rVV10": [-3.9, -0.7, 1.5], "optB88-vdW": [-2.8, 0.2, 2.3], "RPBE": [-3.6, -0.4, 1.8], "range": [1.1, 0.9, 0.8], "range_without_RPBE": [1.1, 0.9, 0.8]}}, "backward": {"rev-vdW-DF2_zero_point_change_to_the_top_eV": -0.05, "rev-vdW-DF2_prefactor_over_the_top_at_300_°C_per_s": "8.9e+12", "log10_rate_constant_per_s": {"rev-vdW-DF2": [-12.2, -7.7, -4.6], "r²SCAN+rVV10": [-11.5, -7.1, -4.1], "optB88-vdW": [-12.9, -8.3, -5.1], "RPBE": [-13.1, -8.5, -5.2], "range": [1.6, 1.4, 1.1], "range_without_RPBE": [1.4, 1.2, 1.0]}}}, "in_rev-vdW-DF2": {"apart": {"CH3O*": "O to 2 Al", "CH3*": "C to 1 Al", "O*": "O to 2 Al"}, "along_the_path": {"before": {"eV_against_the_top_on_the_structures_mesh": -1.74, "parting_C1–O5_Å": 1.43, "bonded": "O to 2 Al"}, "top": {"eV_against_the_top_on_the_structures_mesh": 0.0, "parting_C1–O5_Å": 2.23, "bonded": "O to 2 Al"}, "after": {"eV_against_the_top_on_the_structures_mesh": -2.25, "parting_C1–O5_Å": 3.29, "bonded": "C to 1 Al; O to 2 Al"}}, "at_the_top": {"bonds_to_the_slab_Å": {"O5–Al(s)": [1.82, 1.85]}, "own_bonds_Å": {"C1–H2": 1.09, "C1–H3": 1.09, "C1–H4": 1.09}, "bader_charge_e": -1.53, "bader_charges_e": {"C1": -0.13, "H2": 0.01, "H3": 0.04, "H4": -0.0, "O5": -1.45}, "work_function_eV": {"clean": 3.36, "with_it": 3.65}, "moment_of_the_cell_μB": 0.45, "largest_move_of_a_slab_atom_Å": 0.2, "wavenumbers_cm-1": "366i 61 89 107 151 366 458 484 523 826 1346 1373 2979 3122 3173", "structure_Å": "C1 0.00 0.00 2.73; H2 0.43 -1.00 2.66; H3 -0.78 0.15 3.47; H4 0.69 0.83 2.59; O5 -1.63 -0.10 1.22; Al(s) -1.98 -1.56 0.13; Al(s) -0.41 0.76 0.18"}}, "run_times": ["a search for a fragment's poses with the learned potential PET-MAD (89 atoms): 125 s on 16 vCPUs (AMD EPYC).", "a search for a step's saddles with the learned potential PET-MAD (89 atoms): 925 s on 16 vCPUs (AMD EPYC).", "rev-vdW-DF2 search for a saddle and its ends in our DFT code, with the learned potential PET-MAD choosing the steps, 2 runs (89 atoms): 716 to 833 s each on 16 vCPUs (AMD EPYC, Intel Xeon).", "rev-vdW-DF2 relaxation of a slab in our DFT code (84 atoms): 28 s on 16 vCPUs (AMD EPYC).", "rev-vdW-DF2 single point on a slab in our DFT code, with a search for lower electronic states, 3 runs (84 to 89 atoms): 19 to 559 s each on 16 vCPUs (AMD EPYC).", "r²SCAN+rVV10 single point on a slab in our DFT code, with a search for lower electronic states, 2 runs (84 to 89 atoms): 89 to 383 s each on 16 vCPUs (AMD EPYC).", "optB88-vdW single point on a slab in our DFT code, with a search for lower electronic states, 2 runs (84 to 89 atoms): 42 to 270 s each on 16 vCPUs (AMD EPYC).", "RPBE single point on a slab in our DFT code, with a search for lower electronic states, 2 runs (84 to 89 atoms): 21 to 190 s each on 16 vCPUs (AMD EPYC).", "searches for saddles and their ends with a learned potential, and not DFT (89 atoms): 57 s on one shared H100.", "rev-vdW-DF2 force constants of an adsorbate by finite differences in our DFT code (89 atoms): 453 s on 16 vCPUs (AMD EPYC)."]}